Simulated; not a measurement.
{"formula": "CuBe2GaTe4", "space_group": "I-42m", "property": "quasiparticle band gap", "method": {"name": "G₀W₀ from r²SCAN with the DFT code's correction for the incomplete basis, without phonons or spin–orbit coupling, but for the values that name the coupling", "program": "The DFT code, with the basis correction from", "known_error": "In our tests on 40 compounds of Cu, G₀W₀ from r²SCAN with the basis correction and the self-energy's diagonal alone missed 26 measured band gaps by 0.3 eV on average (by 14% in the median) and by 0.8 at worst, and was too wide in 6 and too narrow in 20. It lay from 0.19 eV below to 0.78 eV above the 14 measured optical gaps, which excitons can lower, and differed from them by 7% in the median. Spin–orbit coupling was included in those tests."}, "notes": ["For the gap with spin–orbit coupling, each band edge is moved as the coupling moves it in r²SCAN.", "Coordinates of k are in the reciprocal axes of the conventional cell."], "values": {"band_gap_eV": 1.87, "gap_type": "indirect", "valence_top_at": "Γ", "conduction_bottom_at": "zone-boundary point k = (0, 0, 1)", "least_direct_gap_eV": 2.55, "least_direct_gap_at": "Γ", "numerical_error_eV": 0.25, "quasiparticle_weight_at_valence_top": 0.76, "quasiparticle_weight_at_conduction_bottom": 0.79, "gap_between_the_same_states_in_r²SCAN_eV": 1.08, "gap_between_the_same_states_with_bare_exchange_eV": null, "band_gap_with_spin_orbit_eV": 1.66, "least_direct_gap_with_spin_orbit_eV": 2.33}, "structure": {"cell": {"a": 5.818, "c": 11.63}, "sites": [["Cu", "2a", 0, 0, 0], ["Be", "4d", 0, 0.5, 0.25], ["Ga", "2b", 0, 0, 0.5], ["Te", "8i", 0.2443, 0.2443, 0.1332]], "relaxed_in": "r²SCAN+rVV10", "starting_structure": "a calculated one, made by putting other elements into a structure from the Materials Project or the Crystallography Open Database and relaxing it with the learned potential PET-OMat"}, "ground_state": {"method": "r²SCAN+rVV10", "program": "dft", "energy_above_hull_meV_per_atom": 18, "band_gap_eV": 1.06, "band_gap_with_spin_orbit_eV": 0.85, "magnetic_order": "none"}, "notes_on_the_results": {"notes": ["G₀W₀ starts from r²SCAN without rVV10, whose gap on this structure is 1.08 eV.", "On 75 k-points, with the screening and the empty bands cut off at 100 eV, G₀W₀'s gap is an unconverged 1.62 eV between the final edge states. Extrapolating the mesh, from 32 and 75 points, changes that by +0.01 eV. The DFT code's own correction for the incomplete basis, taken from two further runs on that finer mesh, one without it and one with it and with the program's own choice of bands and screening cutoff, changes it by +0.24 eV. An edge lies between the mesh's points, where the correction is interpolated. The numerical error is about ±0.25 eV, mostly from the basis. The basis's share of that error isn't measured for this crystal, but is taken as 40% of the correction, and at least 0.25 eV.", "An edge lies at a k-point that only the coarser mesh has, so the gap with bare exchange isn't given.", "The compact d levels of Cu converge very slowly with the basis in GW, so where they form a band edge, the gap rests on the DFT code's correction for that basis, and may be off by a few tenths of an eV.", "As is usual, this G₀W₀ takes only the self-energy's diagonal, and linearises the quasiparticle equation. The weights Z are from the runs without the basis correction.", "The DFT code gives the quasiparticle levels and their correction for the basis, and our own scripts extrapolate them in k-points and interpolate them onto a denser mesh of k-points."]}, "run_times": {"this_property": ["G₀W₀@r²SCAN quasiparticle energies with their ground state (8 atoms, 32 k-points, 497 bands, 100 eV screening cutoff): 36 s on 4 vCPUs (AMD EPYC).", "G₀W₀@r²SCAN quasiparticle energies with their ground state (8 atoms, 75 k-points, 497 bands, 100 eV screening cutoff): 21 s on 16 vCPUs (AMD EPYC).", "r²SCAN+rVV10 single point with band energies (8 atoms, 75 k-points, bands at 16 k-points): 8 s on 4 vCPUs (AMD EPYC).", "G₀W₀@r²SCAN quasiparticle energies without the basis correction, with their ground state (8 atoms, 75 k-points, 497 bands, 100 eV screening cutoff): 73 s on 4 vCPUs (Intel Xeon).", "G₀W₀@r²SCAN quasiparticle energies with the basis correction, with their ground state (8 atoms, 75 k-points, 308 bands, 100 eV screening cutoff): 67 s on 4 vCPUs (Intel Xeon).", "r²SCAN single point, 2 runs (8 atoms): 9 s (75 k-points) and 18 s (200 k-points) on 4 vCPUs (AMD EPYC).", "r²SCAN single point with band energies, 2 runs (8 atoms, 75 k-points): 14 s (bands at 16 k-points) and 19 s (bands at 49 k-points) on 4 vCPUs (AMD EPYC).", "r²SCAN+SOC single point with band energies (8 atoms, 75 k-points, with a search for the band edges over many further k-points): 8 s on 16 vCPUs (AMD EPYC).", "Together these used 24 vCPU-minutes."]}}